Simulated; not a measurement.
{"material": "NiSi₂ on N-terminated diamond(001)", "family": "contacts to diamond", "design": {"semiconductor": "diamond", "face": "(001)", "contact": "NiSi2", "termination": "N"}, "name": "NiSi₂ on N-terminated diamond(001)", "semiconductor": "diamond", "semiconductor_face": "(001)", "contact": "NiSi2", "contact_structure": "fluorite type", "contact_space_group": "Fm-3m", "spin": "none, so any magnetic order is left out", "terminating_element": "N", "segregated_element": null, "method": "Periodic cells of alternating semiconductor and contact, each with two interfaces and its own orientation of the contact, which takes the strain. The learned potential PET-MAD chose each cell's endings and arrangement. Our DFT code then relaxed all but the semiconductor's middle in r²SCAN (PAW, 480 eV). A barrier joins r²SCAN's Fermi level to the bulk's HSE06 band edges through the electrostatic potential in that middle, with spin–orbit coupling in the valence edge. It and the interface energy are means of the cell's two interfaces. The interface energy is against the bulk semiconductor and the strained contact, whose strain energy is the learned potential's, at the chemical potentials given, which are in the middle of any range that is left free, and against the pure element for any added atoms. That with no reservoir has each cell at the potentials that favour it least, of those that the two crystals allow. A relaxation has settled once its forces are under 0.12 eV/Å and the next step promises under 0.03 eV, or once they are under 0.35 eV/Å and two steps have gained under 0.03 eV.", "check_against_measurements": {"summary": "This method failed its comparison with measurements on such contacts. Against published hole barriers of 38 contacts on bare or terminated diamond, it was 0.62 eV off (root mean square), and 0.31 eV too high on average. The difference between two contacts or terminations was 0.66 eV off, which ties with the 0.67 eV of predicting none. Compounds and interface energies are unchecked. That comparison came before terminated faces were made to keep their order, and a rerun of most of those cases was no better. The calculated gap is 5.30 eV, against a measured 5.47 (as quoted by Baumann and Nemanich, Journal of Applied Physics 83, 2072, 1998). So these values are this method's, and aren't known to be a real contact's.", "properties": {}}, "notes": ["with one cell, the barrier is that of the arrangement found, and another search could give a different one", "every interface is clean and at 0 K; the search lets the outer 3 to 4 Å of each crystal mix, which for a reactive metal can take up most or all of the contact, as that may be only 11 Å thick", "the search is short and can miss the lowest arrangement, and the barriers have no image lowering or band bending", "the k-mesh is shifted to leave out the zone's centre, so states at a band's very edge aren't sampled; a negative barrier means that the Fermi level lies in the band, and its size is rough", "VASP supplied the band edges' small steps from the k-mesh to the true extrema, and the spin–orbit shift", "each face has one terminating atom for each of its outer atoms, and the search favoured arrangements that keep that layer on it under the contact"], "electron_barrier_eV": 3.32, "hole_barrier_eV": 1.97, "hse06_band_gap_eV": 5.3, "interface_energy_J_per_m2": 2.88, "interface_energy_with_no_reservoir_J_per_m2": 3.03, "values_are": "means over the cells", "cells_without_a_result": 0, "barrier_standard_error_eV": 0.17, "barrier_standard_error_is": "from the 0.17 eV by which such a contact's cells usually scatter", "chemical_potentials_against_the_elements_eV": {"C": 0.0, "Ni": -0.53, "Si": -0.26}, "cells": [{"contact_face": "(100)", "contact_strains_percent": [-0.8, -0.8], "area_angstrom2": 57.1, "formula": "C153N18Ni20Si44", "electron_barrier_eV": 3.32, "hole_barrier_eV": 1.97, "interface_energy_J_per_m2": 2.88, "k_mesh": [4, 4, 1], "largest_force_eV_per_angstrom": 0.309, "relaxation_settled": true, "thickest_mixed_layer_angstrom": 0.0, "contact_atoms": 64, "contact_atoms_over_3.6_angstrom_from_the_semiconductors": 52, "structure_from_the_learned_potential": {"lattice_angstrom": [[7.553, 0.0, 0.0], [0.0, 7.553, 0.0], [0.083, -3.679, 32.263]], "species": ["Si", "Si", "Si", "Si", "Si", "Si", "Si", "Si", "Ni", "Ni", "Ni", "Ni", "Si", "Si", "Si", "Si", "Si", "Si", "N", "N", "N", "N", "N", "N", "N", "N", "N", "C", "C", "C", "C", "C", "C", "C", "C", "C", "C", "C", "C", "C", "C", "C", "C", "C", "C", "C", "C", "C", "C", "C", "C", "C", "C", "C", "C", "C", "C", "C", "C", "C", "C", "C", "C", "C", "C", "C", "C", "C", "C", "C", "C", "C", "C", "C", "C", "C", "C", "C", "C", "C", "C", "C", "C", "C", "C", "C", "C", "C", "C", "C", "C", "C", "C", "C", "C", "C", "C", "C", "C", "C", "C", "C", "C", "C", "C", "C", "C", "C", "C", "C", "C", "C", "C", "C", "C", "C", "C", "C", "C", "C", "C", "C", "C", "C", "C", "C", "C", "C", "C", "C", "C", "C", "C", "C", "C", "C", "C", "C", "C", "C", "C", "C", "C", "C", "C", "C", "C", "C", "C", "C", "C", "C", "C", "C", "C", "C", "C", "C", "C", "C", "C", "C", "C", "C", "C", "C", "C", "C", "C", "C", "C", "C", "C", "C", "C", "C", "C", "C", "C", "C", "N", "N", "N", "N", "N", "N", "N", "N", "N", "Si", "Si", "Si", "Si", "Si", "Si", "Ni", "Ni", "Ni", "Ni", "Si", "Si", "Si", "Si", "Si", "Si", "Si", "Si", "Ni", "Ni", "Ni", "Ni", "Si", "Si", "Si", "Si", "Si", "Si", "Si", "Si", "Ni", "Ni", "Ni", "Ni", "Si", "Si", "Si", "Si", "Si", "Si", "Si", "Si", "Ni", "Ni", "Ni", "Ni"], "cartesian_positions_angstrom": [[3.118, 7.433, -12.139], [6.955, 7.432, -12.141], [1.261, 5.531, -12.144], [1.26, 1.805, -12.14], [5.037, 5.563, -11.974], [6.95, 3.657, -11.996], [3.125, 3.658, -11.993], [5.036, 1.791, -11.958], [3.051, 1.714, -10.782], [7.019, 1.715, -10.785], [3.046, 5.586, -10.759], [7.027, 5.583, -10.762], [6.213, 7.447, -9.648], [3.858, 7.448, -9.643], [1.26, 5.974, -9.357], [1.258, 1.493, -9.351], [3.88, 3.84, -9.258], [6.198, 3.838, -9.256], [1.259, 7.546, -8.129], [3.76, 2.546, -7.961], [1.258, 2.534, -7.96], [6.313, 2.546, -7.958], [1.259, 5.017, -7.926], [3.783, 7.551, -7.918], [6.285, 7.548, -7.923], [6.288, 5.027, -7.902], [3.786, 5.032, -7.906], [7.522, 7.545, -7.156], [2.548, -0.008, -7.156], [5.035, 2.532, -7.137], [2.517, 2.529, -7.135], [0.002, 2.527, -7.131], [5.036, 7.549, -7.127], [7.547, 5.033, -7.108], [2.528, 5.03, -7.108], [5.035, 5.03, -7.086], [0.0, 1.258, -6.247], [2.516, 1.256, -6.248], [2.513, 6.297, -6.229], [0.008, 6.293, -6.225], [5.036, 1.262, -6.232], [5.033, 6.294, -6.206], [0.004, 3.778, -6.213], [2.511, 3.774, -6.212], [5.038, 3.775, -6.2], [3.781, 1.255, -5.347], [1.255, 1.261, -5.356], [1.262, 6.298, -5.334], [6.292, 1.258, -5.348], [3.777, 6.296, -5.332], [6.294, 6.3, -5.334], [1.258, 3.77, -5.331], [3.776, 3.769, -5.332], [6.295, 3.773, -5.33], [1.26, 7.559, -4.454], [3.776, -0.002, -4.45], [6.295, 5.037, -4.445], [1.258, 2.513, -4.449], [6.294, 7.556, -4.45], [3.777, 2.513, -4.448], [6.296, 2.516, -4.45], [3.773, 5.032, -4.445], [1.26, 5.032, -4.45], [0.0, 0.0, -3.561], [0.0, 2.518, -3.561], [0.0, 5.036, -3.561], [2.518, 0.0, -3.561], [2.518, 2.518, -3.561], [2.518, 5.036, -3.561], [5.036, 0.0, -3.561], [5.036, 2.518, -3.561], [5.036, 5.036, -3.561], [0.0, 1.259, -2.67], [0.0, 3.777, -2.67], [0.0, 6.294, -2.67], [2.518, 1.259, -2.67], [2.518, 3.777, -2.67], [2.518, 6.294, -2.67], [5.036, 1.259, -2.67], [5.036, 3.777, -2.67], [5.036, 6.294, -2.67], [1.259, 6.294, -1.78], [1.259, 1.259, -1.78], [1.259, 3.777, -1.78], [3.777, 6.294, -1.78], [3.777, 1.259, -1.78], [3.777, 3.777, -1.78], [6.294, 6.294, -1.78], [6.294, 1.259, -1.78], [6.294, 3.777, -1.78], [1.259, 7.553, -0.89], [1.259, 2.518, -0.89], [1.259, 5.036, -0.89], [3.777, 7.553, -0.89], [3.777, 2.518, -0.89], [3.777, 5.036, -0.89], [6.294, 7.553, -0.89], [6.294, 2.518, -0.89], [6.294, 5.036, -0.89], [2.518, 5.036, 0.0], [2.518, 0.0, 0.0], [2.518, 2.518, 0.0], [5.036, 5.036, 0.0], [5.036, 0.0, 0.0], [5.036, 2.518, 0.0], [7.553, 5.036, 0.0], [7.553, 0.0, 0.0], [7.553, 2.518, 0.0], [2.518, 6.294, 0.89], [2.518, 1.259, 0.89], [2.518, 3.777, 0.89], [5.036, 6.294, 0.89], [5.036, 1.259, 0.89], [5.036, 3.777, 0.89], [7.553, 6.294, 0.89], [7.553, 1.259, 0.89], [7.553, 3.777, 0.89], [3.777, 3.777, 1.78], [3.777, 6.294, 1.78], [3.777, 1.259, 1.78], [6.294, 3.777, 1.78], [6.294, 6.294, 1.78], [6.294, 1.259, 1.78], [1.259, 3.777, 1.78], [1.259, 6.294, 1.78], [1.259, 1.259, 1.78], [3.777, 5.036, 2.67], [3.777, 7.553, 2.67], [3.777, 2.518, 2.67], [6.294, 5.036, 2.67], [6.294, 7.553, 2.67], [6.294, 2.518, 2.67], [1.259, 5.036, 2.67], [1.259, 7.553, 2.67], [1.259, 2.518, 2.67], [5.036, 2.518, 3.561], [5.036, 5.036, 3.561], [5.036, 0.0, 3.561], [7.553, 2.518, 3.561], [7.553, 5.036, 3.561], [7.553, 0.0, 3.561], [2.518, 2.518, 3.561], [2.518, 5.036, 3.561], [2.518, 0.0, 3.561], [2.519, 6.29, 4.444], [7.553, 1.264, 4.445], [2.518, 1.263, 4.447], [0.003, 6.29, 4.448], [5.033, 6.294, 4.448], [5.036, 1.257, 4.451], [0.002, 3.776, 4.449], [5.026, 3.78, 4.453], [2.52, 3.776, 4.449], [1.26, 1.265, 5.333], [6.29, 6.292, 5.335], [3.777, 6.302, 5.345], [1.263, 3.775, 5.333], [3.778, 1.257, 5.343], [6.292, 1.264, 5.338], [1.264, 6.292, 5.332], [3.771, 3.775, 5.358], [6.29, 3.777, 5.34], [1.259, 0.001, 6.201], [1.258, 2.529, 6.215], [6.297, 7.555, 6.208], [1.262, 5.027, 6.212], [3.771, 0.006, 6.234], [6.294, 5.029, 6.232], [3.777, 5.036, 6.241], [6.293, 2.528, 6.234], [3.778, 2.518, 6.246], [0.005, 2.509, 7.11], [0.005, 7.55, 7.096], [0.008, 5.039, 7.111], [2.511, 5.034, 7.13], [2.502, -0.003, 7.133], [5.043, -0.004, 7.124], [2.508, 2.515, 7.131], [5.043, 2.479, 7.158], [5.041, 5.067, 7.152], [5.044, 6.3, 7.92], [0.012, 6.296, 7.914], [5.041, 1.243, 7.922], [0.011, 1.25, 7.909], [0.025, 3.773, 7.932], [2.501, 3.774, 7.957], [2.492, 6.278, 7.952], [2.495, 1.268, 7.954], [5.048, 3.776, 8.129], [1.212, 1.165, 9.26], [1.219, 6.39, 9.265], [3.534, 3.777, 9.346], [6.608, 3.777, 9.357], [5.114, 6.376, 9.647], [5.117, 1.172, 9.649], [6.973, 1.991, 10.759], [6.969, 5.562, 10.762], [3.284, 1.985, 10.775], [3.277, 5.566, 10.775], [3.217, -0.001, 11.956], [1.346, 5.64, 11.995], [1.35, 1.908, 11.996], [7.002, -0.001, 11.968], [3.2, 3.775, 12.136], [7.036, 3.775, 12.141], [5.12, 5.631, 12.133], [5.124, 1.914, 12.133], [5.116, 3.772, 13.509], [5.113, -0.005, 13.434], [1.341, 3.773, 13.518], [1.333, -0.005, 13.415], [5.117, 5.677, 14.788], [5.117, 1.866, 14.787], [1.34, 5.678, 14.774], [1.34, 1.865, 14.773], [7.007, 3.772, 14.803], [7.008, -0.005, 14.744], [3.229, 3.772, 14.804], [3.222, -0.005, 14.739], [3.239, 1.868, 16.131], [3.24, 5.674, 16.131], [6.994, 1.869, 16.131], [6.993, 5.673, 16.132], [3.244, 3.77, 17.46], [3.245, -0.006, 17.497], [6.991, 3.77, 17.461], [6.99, -0.006, 17.497], [5.118, 1.868, 17.517], [5.118, 5.676, 17.526], [1.341, 1.868, 17.454], [1.341, 5.67, 17.453], [1.34, -0.009, 18.758], [1.342, 3.769, 18.739], [5.118, 0.0, 18.859], [5.118, 3.771, 18.814]]}, "structure_relaxed_in_r2scan": {"lattice_angstrom": [[7.553, 0.0, 0.0], [0.0, 7.553, 0.0], [0.104, -3.622, 32.252]], "species": ["Si", "Si", "Si", "Si", "Si", "Si", "Si", "Si", "Ni", "Ni", "Ni", "Ni", "Si", "Si", "Si", "Si", "Si", "Si", "N", "N", "N", "N", "N", "N", "N", "N", "N", "C", "C", "C", "C", "C", "C", "C", "C", "C", "C", "C", "C", "C", "C", "C", "C", "C", "C", "C", "C", "C", "C", "C", "C", "C", "C", "C", "C", "C", "C", "C", "C", "C", "C", "C", "C", "C", "C", "C", "C", "C", "C", "C", "C", "C", "C", "C", "C", "C", "C", "C", "C", "C", "C", "C", "C", "C", "C", "C", "C", "C", "C", "C", "C", "C", "C", "C", "C", "C", "C", "C", "C", "C", "C", "C", "C", "C", "C", "C", "C", "C", "C", "C", "C", "C", "C", "C", "C", "C", "C", "C", "C", "C", "C", "C", "C", "C", "C", "C", "C", "C", "C", "C", "C", "C", "C", "C", "C", "C", "C", "C", "C", "C", "C", "C", "C", "C", "C", "C", "C", "C", "C", "C", "C", "C", "C", "C", "C", "C", "C", "C", "C", "C", "C", "C", "C", "C", "C", "C", "C", "C", "C", "C", "C", "C", "C", "C", "C", "C", "C", "C", "C", "C", "N", "N", "N", "N", "N", "N", "N", "N", "N", "Si", "Si", "Si", "Si", "Si", "Si", "Ni", "Ni", "Ni", "Ni", "Si", "Si", "Si", "Si", "Si", "Si", "Si", "Si", "Ni", "Ni", "Ni", "Ni", "Si", "Si", "Si", "Si", "Si", "Si", "Si", "Si", "Ni", "Ni", "Ni", "Ni", "Si", "Si", "Si", "Si", "Si", "Si", "Si", "Si", "Ni", "Ni", "Ni", "Ni"], "cartesian_positions_angstrom": [[3.125, 7.375, -12.162], [6.962, 7.374, -12.164], [1.262, 5.478, -12.155], [1.263, 1.76, -12.145], [5.038, 5.503, -11.934], [6.973, 3.597, -11.976], [3.111, 3.597, -11.975], [5.038, 1.72, -11.953], [3.047, 1.641, -10.798], [7.029, 1.638, -10.803], [3.026, 5.538, -10.758], [7.049, 5.538, -10.759], [6.218, 7.393, -9.665], [3.848, 7.39, -9.664], [1.261, 5.955, -9.354], [1.261, 1.468, -9.36], [3.858, 3.861, -9.251], [6.211, 3.861, -9.252], [1.26, 7.54, -8.13], [3.759, 2.548, -7.981], [1.258, 2.51, -7.967], [6.313, 2.549, -7.982], [1.258, 5.016, -7.916], [3.79, 7.548, -7.933], [6.283, 7.548, -7.933], [6.287, 5.029, -7.896], [3.784, 5.032, -7.898], [7.524, 7.547, -7.164], [2.549, -0.008, -7.163], [5.036, 2.527, -7.155], [2.516, 2.526, -7.144], [0.0, 2.528, -7.142], [5.036, 7.551, -7.136], [7.549, 5.032, -7.102], [2.523, 5.033, -7.103], [5.035, 5.039, -7.087], [0.005, 1.256, -6.26], [2.513, 1.256, -6.26], [2.508, 6.297, -6.236], [0.01, 6.298, -6.236], [5.036, 1.266, -6.246], [5.035, 6.299, -6.216], [0.009, 3.777, -6.223], [2.51, 3.775, -6.224], [5.034, 3.771, -6.213], [3.774, 1.252, -5.358], [1.259, 1.26, -5.36], [1.26, 6.297, -5.34], [6.297, 1.258, -5.358], [3.774, 6.297, -5.342], [6.297, 6.302, -5.342], [1.259, 3.771, -5.338], [3.773, 3.764, -5.34], [6.296, 3.77, -5.342], [1.258, 7.557, -4.456], [3.778, -0.002, -4.451], [6.299, 5.035, -4.45], [1.261, 2.515, -4.451], [6.295, 7.557, -4.451], [3.773, 2.509, -4.452], [6.297, 2.516, -4.452], [3.772, 5.03, -4.45], [1.259, 5.032, -4.448], [0.0, 0.0, -3.561], [0.0, 2.518, -3.561], [0.0, 5.036, -3.561], [2.518, 0.0, -3.561], [2.518, 2.518, -3.561], [2.518, 5.036, -3.561], [5.036, 0.0, -3.561], [5.036, 2.518, -3.561], [5.036, 5.036, -3.561], [0.0, 1.259, -2.67], [0.0, 3.777, -2.67], [0.0, 6.294, -2.67], [2.518, 1.259, -2.67], [2.518, 3.777, -2.67], [2.518, 6.294, -2.67], [5.036, 1.259, -2.67], [5.036, 3.777, -2.67], [5.036, 6.294, -2.67], [1.259, 6.294, -1.78], [1.259, 1.259, -1.78], [1.259, 3.777, -1.78], [3.777, 6.294, -1.78], [3.777, 1.259, -1.78], [3.777, 3.777, -1.78], [6.294, 6.294, -1.78], [6.294, 1.259, -1.78], [6.294, 3.777, -1.78], [1.259, 7.553, -0.89], [1.259, 2.518, -0.89], [1.259, 5.036, -0.89], [3.777, 7.553, -0.89], [3.777, 2.518, -0.89], [3.777, 5.036, -0.89], [6.294, 7.553, -0.89], [6.294, 2.518, -0.89], [6.294, 5.036, -0.89], [2.518, 5.036, 0.0], [2.518, 0.0, 0.0], [2.518, 2.518, 0.0], [5.036, 5.036, 0.0], [5.036, 0.0, 0.0], [5.036, 2.518, 0.0], [7.553, 5.036, 0.0], [7.553, 0.0, 0.0], [7.553, 2.518, 0.0], [2.518, 6.294, 0.89], [2.518, 1.259, 0.89], [2.518, 3.777, 0.89], [5.036, 6.294, 0.89], [5.036, 1.259, 0.89], [5.036, 3.777, 0.89], [7.553, 6.294, 0.89], [7.553, 1.259, 0.89], [7.553, 3.777, 0.89], [3.777, 3.777, 1.78], [3.777, 6.294, 1.78], [3.777, 1.259, 1.78], [6.294, 3.777, 1.78], [6.294, 6.294, 1.78], [6.294, 1.259, 1.78], [1.259, 3.777, 1.78], [1.259, 6.294, 1.78], [1.259, 1.259, 1.78], [3.777, 5.036, 2.67], [3.777, 7.553, 2.67], [3.777, 2.518, 2.67], [6.294, 5.036, 2.67], [6.294, 7.553, 2.67], [6.294, 2.518, 2.67], [1.259, 5.036, 2.67], [1.259, 7.553, 2.67], [1.259, 2.518, 2.67], [5.036, 2.518, 3.561], [5.036, 5.036, 3.561], [5.036, 0.0, 3.561], [7.553, 2.518, 3.561], [7.553, 5.036, 3.561], [7.553, 0.0, 3.561], [2.518, 2.518, 3.561], [2.518, 5.036, 3.561], [2.518, 0.0, 3.561], [2.521, 6.292, 4.452], [7.554, 1.262, 4.453], [2.519, 1.26, 4.452], [0.0, 6.29, 4.453], [5.033, 6.293, 4.45], [5.035, 1.261, 4.451], [0.002, 3.778, 4.449], [5.028, 3.775, 4.457], [2.517, 3.778, 4.45], [1.264, 1.261, 5.344], [6.285, 6.292, 5.344], [3.78, 6.296, 5.355], [1.262, 3.777, 5.338], [3.78, 1.258, 5.354], [6.287, 1.263, 5.346], [1.265, 6.292, 5.34], [3.771, 3.775, 5.358], [6.29, 3.776, 5.341], [1.262, -0.001, 6.218], [1.262, 2.526, 6.224], [6.295, 7.553, 6.219], [1.261, 5.029, 6.224], [3.773, 0.001, 6.246], [6.294, 5.026, 6.238], [3.778, 5.031, 6.252], [6.295, 2.529, 6.24], [3.782, 2.52, 6.255], [0.008, 2.515, 7.11], [-0.004, 7.555, 7.102], [0.006, 5.042, 7.11], [2.511, 5.035, 7.137], [2.513, -0.002, 7.149], [5.042, 0.0, 7.139], [2.511, 2.52, 7.136], [5.043, 2.489, 7.162], [5.041, 5.068, 7.16], [5.044, 6.306, 7.934], [0.011, 6.3, 7.915], [5.043, 1.248, 7.932], [0.012, 1.256, 7.914], [0.02, 3.778, 7.926], [2.516, 3.777, 7.959], [2.496, 6.279, 7.969], [2.496, 1.274, 7.968], [5.052, 3.778, 8.13], [1.203, 1.179, 9.256], [1.205, 6.381, 9.259], [3.546, 3.782, 9.352], [6.62, 3.779, 9.354], [5.148, 6.374, 9.668], [5.152, 1.187, 9.666], [7.009, 2.008, 10.756], [7.003, 5.545, 10.758], [3.327, 1.996, 10.783], [3.326, 5.562, 10.785], [3.254, 0.001, 11.933], [1.381, 5.618, 11.985], [1.386, 1.925, 11.986], [7.044, -0.002, 11.919], [3.208, 3.779, 12.138], [7.078, 3.776, 12.148], [5.157, 5.628, 12.142], [5.161, 1.907, 12.139], [5.139, 3.766, 13.505], [5.154, -0.007, 13.403], [1.368, 3.768, 13.546], [1.364, -0.01, 13.373], [5.147, 5.687, 14.77], [5.149, 1.85, 14.775], [1.372, 5.69, 14.774], [1.371, 1.842, 14.77], [7.029, 3.767, 14.8], [7.041, -0.01, 14.716], [3.258, 3.768, 14.804], [3.252, -0.01, 14.707], [3.275, 1.845, 16.121], [3.282, 5.686, 16.124], [7.02, 1.851, 16.124], [7.012, 5.681, 16.124], [3.284, 3.764, 17.44], [3.287, -0.01, 17.506], [7.012, 3.765, 17.445], [7.003, -0.011, 17.505], [5.146, 1.851, 17.521], [5.146, 5.689, 17.537], [1.372, 1.861, 17.446], [1.37, 5.682, 17.442], [1.369, -0.005, 18.739], [1.373, 3.775, 18.707], [5.145, 0.002, 18.898], [5.146, 3.76, 18.806]]}}], "notes_on_the_results": {"notes": ["the search could add or remove atoms at the chemical potentials given, as if from a reservoir, and the interface energy includes what that gained; had the two crystals been their only source, with pure elements left over, the same cells would give 3.03 J/m², or less if those elements reacted in turn"]}, "run_times": ["structure search with the learned potential PET-MAD, 4 runs (115 to 235 atoms): 989 to 2,084 s each on 16 vCPUs (AMD EPYC).", "r²SCAN relaxation in our DFT code (235 atoms): 208 s on 16 vCPUs (AMD EPYC).", "r²SCAN single point in our DFT code (235 atoms): 1,424 s on 16 vCPUs (Intel Xeon)."]}